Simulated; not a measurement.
{"fragment": "CH3NC(CH)N", "formula": "C3H4N2", "face": "θ-CuAl₂(101)", "about": "Part of a network of reactions for the thermal atomic layer deposition of CuAl2 on itself. The slab was cut from the crystal at rev-vdW-DF2's lattice (a = 6.044, c = 4.870 Å), and is 6.3 Å thick, with its lowest 42% of atoms held and Al and Cu outermost. In rev-vdW-DF2 its surface energy is 20% above that of the lowest face that was tried, (001), at chemical potentials midway between those of the film's equilibria with its two neighbouring solids. In rev-vdW-DF2's tests of this slab with Cl, CO and an adatom, a finer k-mesh than the energies' moved an energy of adsorption by up to 0.03 eV (2.5%), a wider cell (where the site was the same) by 0.01 eV (1.1%), and more held layers by 0.11 eV (10.4%), where the percentages are of those energies' mean size. By rev-vdW-DF2's static energies this ending would take up more Al even at the film's Al-poor limit, so a lone fragment here binds to a face that would probably be partly covered. The film is taken to be this form of the crystal, though it may grow in another, or be amorphous.", "method": "Plane-wave PAW DFT. rev-vdW-DF2 made the structures and vibrations, from starts that learned potentials proposed, and r²SCAN+rVV10, optB88-vdW and RPBE are single points on those structures. optB88-vdW is close kin to rev-vdW-DF2, so their agreement shows little, and RPBE has no dispersion, so it binds large fragments too weakly. A star marks what is adsorbed. Each fragment is alone in its cell on a clean face, where a film that grows is crowded and rough. Energies are electronic, with no zero-point energy unless they say so. The slab is Al48Cu24, with its lowest 30 atoms held, in a cell of 1.41 nm² by 22.5 Å, with a dipole correction. Its k-mesh is 2×2 shifted for structures and 3×3 shifted for energies, which are extrapolated from a Gaussian smearing of 0.2 eV. Each energy had a search for lower electronic states. rev-vdW-DF2's also tested for a magnet, and the other methods have spin only where it found one. Free molecules and solids were relaxed in rev-vdW-DF2 too, in cells and meshes of their own, and each method has one cutoff for them and the slab. Atoms count as bonded within 1.22 times the sum of their covalent radii plus 0.1 Å, and hollows of different stacking aren't told apart. Wavenumbers are with the slab held still, so by the reduced mass the stretch of a bond to one of its atoms is too low, by up to about half where that atom is much the lighter.", "search": "The learned potential PET-MAD relaxed 112 starts, which were made by docking it at random sites. It then tried 96 changes to the lowest. Another learned potential relaxed 144 more starts. DFT relaxed 4 of the proposed structures.", "known_errors": ["Against 9 binding energies of H, O and small molecules on Ru, Rh and Ir, derived from measurements, the mean absolute error was 0.33 eV (29% of the mean size) in rev-vdW-DF2, 0.49 (43%) in r²SCAN+rVV10, 0.33 (29%) in optB88-vdW and 0.29 (25%) in RPBE. In rev-vdW-DF2, all of them were too strong. RPBE's error is mostly that of NH₃ and two alkanes, which it binds too weakly or not at all. In rev-vdW-DF2, 7 differences between them of over 0.2 eV (0.61 on average) were 25% off, and 100% had the right sign. So rev-vdW-DF2 missed our pass mark (0.2 eV and 25%, with differences under 50% off and 85% right in sign). Trends between faces are barely tested. No measured case had a halogen, a precursor or a large ligand, or was on Mo or a compound.", "A random 75 early fragments were searched again, about three times as hard and from another seed. In rev-vdW-DF2 that found a state over 0.1 eV lower (3% of a mean formation energy) in 6 of them, by at most 0.8 eV. The larger ones among them had had about 50 to 65 starts on PET-MAD, where later ones have 112."], "first_starts_that_became_something_else_on_PET-MAD": {"cyclo[C(NCH3)CHN]*": 12, "cyclo[C(CH)N(CH3)N]*": 2, "cyclo[C(N)CHN(CH3)]*": 1}, "formation_energy_eV": {"reaction": "3 CH4(g) + 2 NH3(g) → CH3NC(CH)N* + 7 H2(g)", "rev-vdW-DF2": 2.78, "r²SCAN+rVV10": 3.25, "optB88-vdW": 2.56, "RPBE": 4.54, "range": "1.98 eV, 60% of their mean size (0.69 eV without RPBE)", "signs": "agree"}, "in_rev-vdW-DF2": {"bonded": "C to 1 Al and 1 Cu; C to 1 Al; N to 3 Al; N to 1 Al", "bonds_to_the_slab_Å": {"C1–Al(s)": [1.99], "C1–Cu(s)": [2.13], "C3–Al(s)": [2.45], "N4–Al(s)": [1.89, 1.92, 2.03], "N5–Al(s)": [1.94]}, "own_bonds_Å": {"C1–H2": 1.09, "C1–C3": 1.41, "C3–N4": 1.43, "C3–N5": 1.35, "N5–C6": 1.45, "C6–H7": 1.1, "C6–H8": 1.1, "C6–H9": 1.1}, "bader_charge_e": -2.95, "bader_charges_e": {"C1": -0.81, "H2": 0.03, "C3": 0.75, "N4": -1.95, "N5": -1.36, "C6": 0.35, "H7": 0.02, "H8": 0.01, "H9": 0.02}, "work_function_eV": {"clean": 4.6, "with_it": 4.26}, "d_band_centre_of_the_bonded_atoms_when_clean_eV": -3.3, "largest_move_of_a_slab_atom_Å": 0.61, "poses_and_their_eV_above_it_on_the_structures_mesh": [["C to 1 Al and 1 Cu; C to 1 Al; N to 3 Al; N to 1 Al", 0.0], ["C to 1 Al (×2); N to 3 Al; N to 1 Al and 1 Cu", 0.39], ["C to 2 Al; C to 1 Al; N to 3 Al; N to 1 Al", 0.42]], "structure_Å": "C1 0.00 0.00 1.21; H2 0.45 -0.11 2.21; C3 -1.16 -0.75 0.94; N4 -1.88 -0.54 -0.28; N5 -1.76 -1.78 1.58; C6 -1.22 -2.31 2.81; H7 -1.78 -3.21 3.09; H8 -0.16 -2.58 2.70; H9 -1.30 -1.58 3.63; Cu(s) 1.23 -0.97 -0.23; Al(s) 0.00 1.58 0.00; Al(s) -2.90 -2.25 0.08; Al(s) -0.86 -0.90 -1.88; Al(s) -3.12 0.88 -0.48"}, "run_times": ["a search for a fragment's poses with the learned potential PET-MAD (81 atoms): 796 s on 16 vCPUs (AMD EPYC).", "relaxations with a learned potential, and not DFT (81 atoms): 10 s on one shared H100.", "rev-vdW-DF2 relaxation of a slab, 5 runs (72 to 81 atoms): 53 to 139 s each on 16 vCPUs (AMD EPYC, Intel Xeon).", "rev-vdW-DF2 single point on a slab, with a search for lower electronic states, 3 runs (72 to 81 atoms): 18 to 276 s each on 16 vCPUs (AMD EPYC, Intel Xeon).", "r²SCAN+rVV10 single point on a slab, with a search for lower electronic states, 2 runs (72 to 81 atoms): 122 to 152 s each on 16 vCPUs (AMD EPYC, Intel Xeon).", "optB88-vdW single point on a slab, with a search for lower electronic states, 2 runs (72 to 81 atoms): 28 to 75 s each on 16 vCPUs (AMD EPYC, Intel Xeon).", "RPBE single point on a slab, with a search for lower electronic states, 2 runs (72 to 81 atoms): 21 to 27 s each on 16 vCPUs (AMD EPYC).", "rev-vdW-DF2 force constants of an adsorbate by finite differences in the DFT code, 2 runs (81 atoms): 268 to 972 s each on 16 vCPUs (AMD EPYC, Intel Xeon)."]}